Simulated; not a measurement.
{"formula": "CaSnO3", "space_group": "Pnma", "property": "lattice thermal conductivity", "of": {"temperature_K": 600}, "method": {"name": "the phonons' Boltzmann equation with three-phonon, four-phonon and isotope scattering, and wave-like tunnelling between branches, on forces from r²SCAN", "program": "The DFT code, phono3py 4.13 and FourPhonon 1.3, with our own scripts for the force constants", "known_error": "In our test of r²SCAN near 300 K on 7 crystals with such strongly damped phonons, it was typically a factor of 1.4 from the measured value, and mostly too low."}, "notes": ["The conductivity is a mean over directions, for the perfect lattice as it is at 0 K, whether or not that survives to this temperature.", "The force constants were fitted to the forces in 70 randomly displaced supercells, with Born charges found by perturbation theory with r²SCAN.", "The strongest bonds set the cubic forces' share, which says little of a loosely held atom.", "The carriers' medians are weighted by the heat that each mode carries, and that of the free path needn't be the product of the other two. These medians follow whichever modes still carry the heat, so more scattering can raise them.", "Branches are counted from the lowest at each wavevector.", "The phonons' mesh has 315 wavevectors, and a listed mode's share of the heat is that of all its equivalent wavevectors together. The modes nearest Γ also stand for the longer waves that the mesh misses, so their shares, and those of the lowest frequencies, depend on the mesh. The four-phonon rates are sampled at random, so the lifetime and share of a mode that is scattered mostly that way can be far off.", "Tunnelling between branches is in the conductivity, and is left out of the shares of the heat and of the medians. Tunnelling isn't calculated again for any figure in grains, with one isotope or without four-phonon scattering.", "The grains' walls are taken to scatter every phonon.", "Wavevectors q are in the reciprocal axes of the conventional cell.", "The values leave out spin–orbit coupling.", "The remaining notes are on the crystal's structure and ground state.", "The gap in r²SCAN is typically 20 to 30% too narrow, by our tests."], "caution": "Some of these results are doubtful; see the notes after them.", "values": {"conductivity_W_per_m_K": 3.5, "conductivity_by_axis_W_per_m_K": {"a": 3.4, "b": 3.5, "c": 3.5}, "isotopically_pure_conductivity_W_per_m_K": 3.5, "conductivity_in_100_nm_grains_W_per_m_K": 2.9, "lattice_thermal_diffusivity_mm2_per_s": 1.1, "isochoric_heat_capacity_MJ_per_m3_K": 3.13, "heat_carriers": {"median_free_path_nm": 13, "median_speed_km_per_s": 3.6, "median_lifetime_ps": 3.8, "percent_of_heat_capacity_that_carries_half_the_heat": 0.61}, "frequency_below_which_heat_is_carried_cm-1": {"50%": 77, "90%": 333}, "percent_of_heat_by_frequency_cm-1": {"0 to 100": 66, "100 to 200": 15, "200 to 300": 7, "300 to 400": 4, "400 to 500": 2, "500 to 600": 5, "over 600": 1}, "percent_of_heat_by_branch": {"1": 24, "2": 20, "3": 25, "4": 3, "5": 1, "6": 1, "7 to 60": 26}, "modes_that_carry_the_most_heat": [{"branch": 3, "at": "q = (1/7, 0, 0)", "equivalent_wavevectors": 2, "frequency_cm-1": 61, "speed_km_per_s": 7.0, "lifetime_ps": 12, "percent_of_heat": 4.6}, {"branch": 3, "at": "q = (0, 0, 1/9)", "equivalent_wavevectors": 2, "frequency_cm-1": 46, "speed_km_per_s": 6.7, "lifetime_ps": 15, "percent_of_heat": 3.8}, {"branch": 1, "at": "q = (0, 0, 1/9)", "equivalent_wavevectors": 2, "frequency_cm-1": 25, "speed_km_per_s": 3.7, "lifetime_ps": 42, "percent_of_heat": 3.3}, {"branch": 3, "at": "q = (0, 1/5, 0)", "equivalent_wavevectors": 2, "frequency_cm-1": 60, "speed_km_per_s": 6.9, "lifetime_ps": 8.8, "percent_of_heat": 3.2}, {"branch": 3, "at": "q = (1/7, 0, 1/9)", "equivalent_wavevectors": 4, "frequency_cm-1": 77, "speed_km_per_s": 6.9, "lifetime_ps": 5.1, "percent_of_heat": 3.0}, {"branch": 3, "at": "q = (1/7, 1/5, 0)", "equivalent_wavevectors": 4, "frequency_cm-1": 85, "speed_km_per_s": 6.7, "lifetime_ps": 4.6, "percent_of_heat": 2.7}, {"branch": 1, "at": "q = (0, 1/5, 1/9)", "equivalent_wavevectors": 4, "frequency_cm-1": 42, "speed_km_per_s": 3.7, "lifetime_ps": 14, "percent_of_heat": 2.4}, {"branch": 3, "at": "q = (0, 1/5, 1/9)", "equivalent_wavevectors": 4, "frequency_cm-1": 73, "speed_km_per_s": 6.5, "lifetime_ps": 4.5, "percent_of_heat": 2.3}], "heat_capacity_weighted_anharmonic_linewidth_percent_of_frequency": 4.8, "cubic_forces_at_classical_thermal_displacements_percent_of_harmonic": 21, "four_phonon_percent_of_heat_carrying_phonons_scattering": 20, "tunnelling_percent_of_conductivity": 21}, "structure": {"cell": {"a": 5.684, "b": 7.894, "c": 5.513}, "sites": [["Ca", "4c", 0.0533, 0.25, 0.4859], ["Sn", "4a", 0, 0, 0], ["O", "4c", 0.4615, 0.25, 0.6034], ["O", "8d", 0.2012, 0.5542, 0.6978]], "relaxed_in": "r²SCAN", "starting_structure": "a measured one from the Crystallography Open Database"}, "ground_state": {"method": "r²SCAN", "program": "dft", "energy_above_hull_meV_per_atom": 0, "magnetic_order": "none"}, "notes_on_the_results": {"notes": ["The conductivity would be 25% higher without four-phonon scattering, and unchanged in the relaxation-time approximation.", "Our own correction for the longest sound waves, which phono3py's mesh samples poorly, gives 13% of the conductivity.", "At 600 K its phonons are strongly damped. Heat then also shifts their frequencies, which is left out, and can change the value by a third or more.", "A separate calculation of its harmonic spectrum, by frozen waves, found no imaginary mode at its own wavevectors."]}, "run_times": {"this_property": ["Drawing of randomly displaced supercells: 2 s on 4 vCPUs (Intel Xeon).", "r²SCAN single point, 74 runs: from 7 s (60 atoms, 2×2×2 k-mesh) to 81 s (100 atoms, 2×2×2 k-mesh) on 16 vCPUs, summing to 23 min.", "r²SCAN DFPT permittivity and Born charges with their ground state (20 atoms, 36 k-points, 144-point k-mesh for the field's response in a reduced basis): 3.0 min on 16 vCPUs (AMD EPYC).", "phono3py and FourPhonon, phonon Boltzmann transport with three-phonon scattering and randomly sampled four-phonon processes, after a fit of force constants to given forces (20 atoms, 315 three-phonon q-points): 4.2 min on 16 vCPUs (AMD EPYC).", "Together these used 8.1 vCPU-hours."]}}